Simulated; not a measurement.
{"step": "PhEt* → cyclo[C(CHCH3)CHCHCHCHCH]* + H*", "abbreviations": {"PhEt": "ethylbenzene, C8H10"}, "face": "Mo(321)", "about": "Part of a network of reactions for the thermal atomic layer deposition of Mo on itself. The slab was cut from the crystal at rev-vdW-DF2's lattice (a = 3.149 Å), and is 8.2 Å thick, with its lowest 45% of atoms held. It has narrow (110) terraces, between close-packed steps. In rev-vdW-DF2's tests of this slab with Cl, CO and an adatom, a finer k-mesh than the energies' moved an energy of adsorption by up to 0.02 eV (0.9%), a wider cell (where the site was the same) by 0.010 eV (0.5%), and more held layers by 0.007 eV (0.4%), where the percentages are of those energies' mean size.", "method": "Plane-wave PAW DFT in our DFT code. rev-vdW-DF2 made the structures and vibrations, from starts that learned potentials proposed, and r²SCAN+rVV10, optB88-vdW and RPBE are single points on those structures. optB88-vdW is close kin to rev-vdW-DF2, so their agreement shows little, and RPBE has no dispersion, so it binds large fragments too weakly. A star marks what is adsorbed. Each fragment is alone in its cell on a clean face, where a film that grows is crowded and rough. Energies are electronic, with no zero-point energy unless they say so. The slab is Mo66, with its lowest 30 atoms held, in a cell of 1.11 nm² by 25 Å, with a dipole correction. Its k-mesh is 2×2 shifted for structures and 3×3 for energies, which are extrapolated from a Gaussian smearing of 0.2 eV. Each energy had a search for lower electronic states. rev-vdW-DF2's also tested for a magnet, and the other methods have spin only where it found one. Wavenumbers are with the slab held still, so by the reduced mass the stretch of a bond to one of its atoms is too low, by up to about half where that atom is much the lighter. Reactants and products are each at their lowest found, and apart, from runs that aren't among those timed here. Free molecules and solids were relaxed in rev-vdW-DF2 too, in cells and meshes of their own, and each method has one cutoff for them and the slab. Atoms count as bonded within 1.22 times the sum of their covalent radii plus 0.1 Å, and hollows of different stacking aren't told apart.", "search": "The learned potential PET-MAD began 18 scans and 40 guesses with the bonds half made, and refined the lowest, which it also tried at 24 other places. Another learned potential climbed from 32 copies of the lowest tops. DFT tried 4 of the lowest paths, and a lower one may exist. Moves between sites and conformers are taken to be faster than the step. One calculator jumped between all these structures, which is the likely cause of any warning on its trajectory's energy.", "known_errors": ["Against 15 barriers of small molecules on Ru, Rh, Ir and NiAl, derived from measurements (three are those of functionals that match molecular beams, one of them RPBE), the mean absolute error was 0.41 eV (46% of the mean size) in rev-vdW-DF2, 0.50 (55%) in r²SCAN+rVV10, 0.35 (39%) in optB88-vdW and 0.16 (18%) in RPBE. On average rev-vdW-DF2 put the 7 from the gas 0.56 eV (77%) too low, the 5 splittings on the surface 0.29 eV (31%) too low and the 3 recombinations 0.28 eV (22%) too high. In rev-vdW-DF2, 29 differences between them of over 0.2 eV (0.87 on average) were 58% off, and 86% had the right sign. So rev-vdW-DF2 missed our pass mark (0.2 eV and 25%, with differences under 50% off and 85% right in sign). RPBE met it. Trends between faces are barely tested. No measured case had a halogen, a precursor or a large ligand, or was on Mo or a silicide.", "A random 162 steps were searched again on PET-MAD alone, about three times as hard and from another seed. In rev-vdW-DF2 its top was over 0.1 eV lower (about 14% of a typical barrier) in 24, and that much higher in 11. Only 10 of the lower ones were converged saddles that lead to the products, and those were at most 0.5 eV lower.", "As a test of the program alone, VASP made r²SCAN+rVV10 single points on the same structures for 1099 steps of smaller fragments without spin. Its barriers differed from our DFT code's by a mean 0.004 eV (0.6% of their mean size), and by at most 0.03."], "outcome": "The top is a saddle that was converged on DFT's forces, with a negative curvature along its mode. DFT relaxations from its two sides gave the structures before and after it. Those could stop at 0.05 eV/Å, so either may be a shelf and no true minimum.", "top_above_the_reactants_eV": {"rev-vdW-DF2": 0.18, "r²SCAN+rVV10": 0.19, "optB88-vdW": 0.19, "RPBE": 0.29, "range": "0.11 eV, 52% of their mean size (0.01 eV without RPBE)"}, "top_above_the_free_molecule_eV": {"rev-vdW-DF2": -2.44, "r²SCAN+rVV10": -2.81, "optB88-vdW": -2.23, "RPBE": -0.55, "range": "2.26 eV, 113% of their mean size (0.58 eV without RPBE)", "signs": "agree"}, "reaction_energy_eV": {"rev-vdW-DF2": -0.94, "r²SCAN+rVV10": -1.07, "optB88-vdW": -0.92, "RPBE": -0.8, "range": "0.27 eV, 29% of their mean size (0.15 eV without RPBE)", "signs": "agree"}, "rates": {"about": "By transition-state theory, at kT/h over the highest in free energy of the top and the two sides, with no tunnelling, diffusion or count of equivalent paths. Where two fragments meet, a constant is per site, and is to be multiplied by both coverages. The adsorbate's atoms vibrate harmonically on a rigid slab, with imaginary modes and those under 50 cm⁻¹ raised to that, which understates the entropy of what is loosely bound.", "°C": [200, 300, 400], "forward": {"rev-vdW-DF2_zero_point_change_to_the_top_eV": -0.11, "rev-vdW-DF2_prefactor_over_the_top_at_300_°C_per_s": "5.4e+12", "log10_rate_constant_per_s": {"rev-vdW-DF2": [11.9, 12.1, 12.3], "r²SCAN+rVV10": [11.8, 12.0, 12.2], "optB88-vdW": [11.9, 12.1, 12.2], "RPBE": [10.8, 11.2, 11.5], "range": [1.1, 0.9, 0.8], "range_without_RPBE": [0.1, 0.1, 0.1]}}, "backward": {"rev-vdW-DF2_zero_point_change_to_the_top_eV": 0.01, "rev-vdW-DF2_prefactor_over_the_top_at_300_°C_per_s": "9.6e+12", "log10_rate_constant_per_s": {"rev-vdW-DF2": [0.9, 3.0, 4.5], "r²SCAN+rVV10": [-0.6, 1.8, 3.5], "optB88-vdW": [1.0, 3.1, 4.6], "RPBE": [1.2, 3.3, 4.8], "range": [1.8, 1.5, 1.3], "range_without_RPBE": [1.6, 1.3, 1.1]}}, "from_the_gas": {"about": "Of an ideal gas that is trapped at every collision, and then either leaves or takes this step, on 15 sites a nm².", "collisions_per_site_and_s_at_10_Pa": [7800.0, 7100.0, 6600.0], "log10_chance_per_collision": {"rev-vdW-DF2": [0.0, 0.0, 0.0], "r²SCAN+rVV10": [0.0, 0.0, 0.0], "optB88-vdW": [0.0, 0.0, 0.0], "RPBE": [0.0, -0.1, -0.5], "range": [0.0, 0.1, 0.5], "range_without_RPBE": [0.0, 0.0, 0.0]}}}, "in_rev-vdW-DF2": {"apart": {"PhEt*": "C to 1 Mo (×3); H to 1 Mo; C to 2 Mo (×4)", "cyclo[C(CHCH3)CHCHCHCHCH]*": "C to 2 Mo (×3); C to 1 Mo (×4)", "H*": "H to 2 Mo"}, "along_the_path": {"before": {"eV_against_the_top_on_the_structures_mesh": -0.22, "parting_C5–H6_Å": 1.16, "bonded": "C to 1 Mo (×3); H to 1 Mo; C to 2 Mo (×4)"}, "top": {"eV_against_the_top_on_the_structures_mesh": 0.0, "parting_C5–H6_Å": 1.44, "bonded": "C to 1 Mo (×6); H to 1 Mo; C to 2 Mo"}, "after": {"eV_against_the_top_on_the_structures_mesh": -0.62, "parting_C5–H6_Å": 2.88, "bonded": "C to 1 Mo (×6); H to 3 Mo; C to 2 Mo"}}, "at_the_top": {"bonds_to_the_slab_Å": {"C5–Mo(s)": [2.4], "H6–Mo(s)": [1.83], "C8–Mo(s)": [2.43], "C9–Mo(s)": [2.23], "C11–Mo(s)": [2.45], "C13–Mo(s)": [2.23], "C15–Mo(s)": [2.56, 2.62], "C17–Mo(s)": [2.34]}, "own_bonds_Å": {"C1–C5": 1.52, "C5–C8": 1.47, "C8–C9": 1.45, "C9–C11": 1.44, "C11–C13": 1.46, "C13–C15": 1.44, "C8–C17": 1.47, "C15–C17": 1.44}, "bader_charge_e": -1.09, "bader_charges_e": {"C1": 0.03, "C5": -0.1, "C8": -0.15, "C9": -0.19, "C11": -0.19, "C13": -0.19, "C15": -0.16, "C17": -0.19}, "work_function_eV": {"clean": 4.45, "with_it": 3.75}, "d_band_centre_of_the_bonded_atoms_when_clean_eV": -0.18, "largest_move_of_a_slab_atom_Å": 0.16, "wavenumbers_cm-1": "848i 58 96 106 133 221 229 233 266 301 387 426 443 490 532 558 606 650 675 682 720 740 818 834 890 941 951 963 1030 1052 1084 1108 1136 1163 1231 1294 1321 1325 1359 1362 1364 1404 1434 1442 1703 2922 2929 2954 2991 3014 3039 3048 3065 3069", "structure_Å": "C1 0.00 0.00 3.13; H2 -0.37 1.02 3.31; H3 0.31 -0.43 4.10; H4 0.89 0.09 2.49; C5 -1.08 -0.85 2.49; H6 -1.73 0.05 1.58; H7 -2.01 -0.87 3.07; C8 -0.73 -2.20 2.01; C9 0.59 -2.77 2.19; H10 1.36 -2.21 2.72; C11 0.84 -4.16 1.89; H12 1.76 -4.61 2.30; C13 -0.27 -5.08 1.63; H14 -0.19 -6.12 1.95; C15 -1.59 -4.50 1.46; H16 -2.44 -5.18 1.52; C17 -1.85 -3.10 1.66; H18 -2.84 -2.83 2.02; Mo(s) -0.99 -0.73 0.09; Mo(s) 1.06 -2.61 0.01; Mo(s) -0.04 -5.03 -0.58; Mo(s) -1.94 -3.14 -0.68"}}, "notes": ["No barrier was sought between the gas and its adsorbed state."], "run_times": ["a search for a fragment's poses with the learned potential PET-MAD (84 atoms): 552 s on 16 vCPUs (AMD EPYC).", "a search for a step's saddles with the learned potential PET-MAD (84 atoms): 410 s on 16 vCPUs (AMD EPYC).", "rev-vdW-DF2 search for a saddle and its ends in our DFT code, with the learned potential PET-MAD choosing the steps, 2 runs (84 atoms): 710 to 843 s each on 16 vCPUs (AMD EPYC, Intel Xeon).", "rev-vdW-DF2 relaxation of a slab in our DFT code (66 atoms): 29 s on 16 vCPUs (AMD EPYC).", "rev-vdW-DF2 single point on a slab in our DFT code, with a search for lower electronic states, 3 runs (66 to 84 atoms): 16 to 810 s each on 16 vCPUs (AMD EPYC).", "r²SCAN+rVV10 single point on a slab in our DFT code, with a search for lower electronic states, 2 runs (66 to 84 atoms): 117 to 237 s each on 16 vCPUs (AMD EPYC).", "optB88-vdW single point on a slab in our DFT code, with a search for lower electronic states, 2 runs (66 to 84 atoms): 36 to 54 s each on 16 vCPUs (AMD EPYC).", "RPBE single point on a slab in our DFT code, with a search for lower electronic states, 2 runs (66 to 84 atoms): 34 to 91 s each on 16 vCPUs (AMD EPYC).", "searches for saddles and their ends with a learned potential, and not DFT (84 atoms): 20 s on one shared H100.", "rev-vdW-DF2 force constants of an adsorbate by finite differences in our DFT code, 3 runs (84 atoms): 525 to 1,871 s each on 16 vCPUs (AMD EPYC, Intel Xeon)."]}